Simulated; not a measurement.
{"property": "formation energy and charge levels of a defect in a 2D semiconductor or insulator", "host": "monolayer PtS₂ (1T)", "formula": "PtS2", "defect": "an adatom of N", "symbol": "N_ad", "series": ["Adatoms on monolayer PtS₂, with what is put in changing", "Monolayers with N as an adatom, with the host changing"], "method": "Plane-wave PAW DFT in our DFT code, on a free-standing monolayer that repeats only in its plane, with no symmetry and no vibrations. r²SCAN+rVV10 made 112 rough relaxations in a cell of 36 sites at one k-point, from different sites, remade bonds, random moves and net spins, and from the lowest neutral shapes among 120 relaxations in the learned potential PET-MAD and in another. r²SCAN+rVV10 relaxed the lowest few at each charge in the main cell of 75 sites at Γ, and HSE06, which has no dispersion here, relaxed the lowest few of those, and each charge's shape at the next. r²SCAN+rVV10 also tried HSE06's lowest. rev-vdW-DF2 relaxed only r²SCAN+rVV10's lowest, or failing that HSE06's. Each of these three functionals has its own lattice, which is held. Forces were brought under 0.025 eV/Å. The charges from −2 to +2 were tried. The screened hybrid is a single point on HSE06's structure. It is r²SCAN with a share of exact exchange that follows the sheet's calculated screening, from 7% at short range to 100% at long range. Spin–orbit coupling is only in the values that name it, which are single points with any moment along the normal. Each listed charge's lowest state in the main cell was tested by our DFT code's search for lower electronic states. A charged cell is corrected to a lone defect by our own form of the dielectric-slab correction (after Komsa and others, Phys. Rev. X 4, 031044), with r²SCAN+rVV10's static polarisabilities and the far atoms' potentials.", "lab_check_and_known_error": "This kind missed its lab check for levels, sites and ionisation energies, and passed it for the type of doping. The levels were measured by tunnelling in Mo and W dichalcogenides on substrates, while these sheets are free, and are themselves uncertain by 0.1 to 0.35 eV. With spin–orbit shifts added, HSE06's one-electron levels missed 21 measured depths by 0.30 eV on average (14% of the gap, against a mark of 10%), mostly by being shallower, and ordered 87% of clearly different pairs rightly. Its charge transition levels missed 12 by 0.29 eV (15%), the screened hybrid's by 0.27 (14%), and both ordered only 55% rightly. HSE06 had the measured type of doping in 24 of 26 cases, and the site, shape or spin in 10 of 14, some of them measured on thicker crystals, and two hosts' ionisation energies missed by 3% on average. Before doubtful measurements were set aside those were 25 of 29, 10 of 15 and, for three hosts, 6%. No formation energy was checked against a measurement. In r²SCAN+rVV10, and mostly in Mo and W dichalcogenides, a cell about twice as large moved formation energies and levels by 0.02 eV on average (under 1% of the mean energy or gap), though a shallow carrier's can move by 0.2. In that functional VASP repeated 49 formation energies to 0.02 eV on average (0.7% of their mean size), and 99 levels to under 0.01 eV (0.3% of the gap). In 59 cases from across this kind, a search with three times the starts found an HSE06 state that was over 0.1 eV lower (4% of a typical gap) at 10 of 195 charges, by up to 0.85 eV, though at none in a Mo or W dichalcogenide.", "definitions": "A defect counts as named while its guests stay near their sites and no other atom leaves its own by most of a bond. Other defects of the same atoms, such as swaps, weren't searched in full. Charge transition levels are thermodynamic, between the lowest shapes and spins found at each charge, and include the weakly screened energy of charging a sheet in vacuum. Of the band gaps, only the screened hybrid's and G₀W₀'s have that energy too, so a level just beyond another method's edge (a negative depth) can be inside a free sheet's gap. The screened hybrid's depths can be a few tenths of an eV too large, as its gap is mostly wider than G₀W₀'s and lacks spin–orbit coupling. A substrate or a dielectric would narrow the gap, and make donors and acceptors shallower. A carrier spreads over the cell if its mean weight on the outer half of the atoms is over 60% of that on all. A charge that is only such a carrier isn't counted, and a method that doesn't hold a charge has no value for its levels. A defect that is positive at mid-gap acts as a donor, and one that is negative as an acceptor, while a neutral one may still be a deep trap. There two charges are given where a level lies within 0.1 eV, and a neutral defect's spread carrier counts as given up. The screening length is 2π times the in-plane polarisability. One-electron levels are Kohn–Sham eigenvalues above that method's valence band, aligned by the far atoms with no charge correction. They're among the ten bands on either side of the last filled one, less those that spread over the cell. Without spin or spin–orbit coupling each holds two electrons. HSE06's solid reservoirs have r²SCAN+rVV10's cells, which are scaled to its own minimum unless they hold layers, chains or molecules. In a limit that is rich in one of the host's elements, the monolayer sets the other's, and no further compound is considered. A method in which the monolayer is unstable against its elements has no such limits. Heights count from the bent sheet, and nearest atoms are in Å from the defect's middle, with z along the normal. Moments are Hirshfeld's. A small v is a vacancy.", "notes": ["HSE06 suits metals poorly, so its formation energies that rest on metallic Pt are less sure, though the levels don't rest on that. In HSE06, r²SCAN+rVV10 and rev-vdW-DF2 that metal has a cohesion of about 4.9, 6.1 and 5.9 eV an atom.", "In HSE06 and r²SCAN+rVV10 neutral N_ad is metastable, since the same atoms are lower as another defect, which is described at the end. No barrier between them was calculated, and no other neutral value is of that form.", "N_ad(+1) is counted, in r²SCAN+rVV10 and the runs that start from it, with a net spin of 2 μB and another shape. There: One S lies 0.75 Å outwards and 0.72 Å sideways from a site of S, with 1 N at 1.56 Å and 1 Pt at 2.36 Å. From it, that site's other neighbours are 2 Pt at 3.21 Å. One N lies 0.09 Å inwards and 0.59 Å sideways from a site of S, with 1 S at 1.56 Å and 2 Pt at 2.13 Å.", "N_ad(+1) has another spin within 0.05 eV in HSE06, so its spin is undecided.", "At the charge +2, r²SCAN+rVV10 didn't hold a further hole at the defect.", "At the charge -2, r²SCAN+rVV10 didn't hold a further electron at the defect."], "host_values": {"lattice_constants_Å": {"HSE06": [3.525], "r²SCAN+rVV10": [3.524], "rev-vdW-DF2": [3.551]}, "bonds_in_HSE06_Å": {"Pt–S": [2.38]}, "band_gap_eV": {"HSE06": 2.69, "screened hybrid": 3.16, "r²SCAN+rVV10": 2.06, "rev-vdW-DF2": 1.76, "r²SCAN+rVV10 with spin–orbit coupling": 2.02, "G₀W₀ from r²SCAN, on HSE06's structure": 3.03}, "valence_band_from_the_vacuum_eV": {"HSE06": -7.02, "screened hybrid": -7.26, "r²SCAN+rVV10": -6.68, "rev-vdW-DF2": -6.56, "r²SCAN+rVV10 with spin–orbit coupling": -6.6}, "static_screening_length_in_r²SCAN+rVV10_Å": 37.1, "carriers_trapped_by_the_perfect_sheet": {"about": "In the same cells and methods, the sheet with no defect was searched for a pair of holes or of electrons that traps itself, from joined atoms and broken bonds, and in HSE06 for a single carrier, from a few distortions. A positive depth means that they are lower trapped than in the band, and a negative one that the state is metastable. No barrier to trapping was calculated, and none of this was checked against a measurement.", "states": [{"carriers": "an electron", "structure_in_HSE06": "No bond is made or broken. The largest moment is 0.37 μB, on Pt.", "transition": "(0/-1)", "below_the_conduction_band_eV": {"HSE06": -0.29, "screened hybrid": 0.0}}, {"carriers": "a hole", "structure_in_HSE06": "No bond is made or broken. The largest moment is 0.27 μB, on S.", "transition": "(+1/0)", "above_the_valence_band_eV": {"HSE06": -0.38}}]}, "formation_energy_eV_per_formula_unit": {"HSE06": -1.43, "r²SCAN+rVV10": -1.1, "rev-vdW-DF2": -0.99}}, "formation_energy_when_neutral_eV": {"caution": "Some of these results are doubtful; see the notes after them.", "from N₂ gas": {"HSE06": 2.9, "r²SCAN+rVV10": 2.53, "rev-vdW-DF2": 2.47}, "notes_on_the_results": {"caution": ["At the charge 0 the same atoms were 0.1 eV lower as another defect, in HSE06, which isn't counted."]}}, "energy_released_as_the_free_neutral_atom_joins_the_sheet_eV": {"HSE06": 2.0, "r²SCAN+rVV10": 2.27, "rev-vdW-DF2": 2.69}, "charge_with_the_Fermi_level_at_mid_gap": {"HSE06": "0", "screened hybrid": "0", "r²SCAN+rVV10": "0", "rev-vdW-DF2": "0"}, "charge_transition_levels": [{"transition": "(+1/0)", "caution": "Some of these results are doubtful; see the notes after them.", "from_the_vacuum_eV": {"HSE06": -6.76, "screened hybrid": -6.79, "r²SCAN+rVV10": -6.71, "rev-vdW-DF2": -6.65, "r²SCAN+rVV10 with spin–orbit coupling": -6.7}, "above_the_valence_band_eV": {"HSE06": 0.26, "screened hybrid": 0.47, "r²SCAN+rVV10": -0.03, "rev-vdW-DF2": -0.09, "r²SCAN+rVV10 with spin–orbit coupling": -0.1}, "below_the_conduction_band_eV": {"HSE06": 2.43, "screened hybrid": 2.69, "r²SCAN+rVV10": 2.09, "rev-vdW-DF2": 1.85, "r²SCAN+rVV10 with spin–orbit coupling": 2.11}, "notes_on_the_results": {"caution": ["At the charge +1, r²SCAN+rVV10 has another shape or spin than HSE06, and rev-vdW-DF2 starts from that. At the charge 0 the same atoms were 0.1 eV lower as another defect, in HSE06, which isn't counted."]}}, {"transition": "(0/-1)", "caution": "Some of these results are doubtful; see the notes after them.", "from_the_vacuum_eV": {"HSE06": -5.4, "screened hybrid": -5.44, "r²SCAN+rVV10": -5.47, "rev-vdW-DF2": -5.58, "r²SCAN+rVV10 with spin–orbit coupling": -5.46}, "above_the_valence_band_eV": {"HSE06": 1.62, "screened hybrid": 1.82, "r²SCAN+rVV10": 1.21, "rev-vdW-DF2": 0.98, "r²SCAN+rVV10 with spin–orbit coupling": 1.14}, "below_the_conduction_band_eV": {"HSE06": 1.07, "screened hybrid": 1.34, "r²SCAN+rVV10": 0.85, "rev-vdW-DF2": 0.78, "r²SCAN+rVV10 with spin–orbit coupling": 0.87}, "notes_on_the_results": {"caution": ["At the charge 0 the same atoms were 0.1 eV lower as another defect, in HSE06, which isn't counted."]}}], "agreement_of_the_methods": "HSE06, r²SCAN+rVV10 and rev-vdW-DF2 agree on the sign of the formation energy from the elements, and span 0.43 eV, or 15% of the largest. HSE06, screened hybrid, r²SCAN+rVV10 and rev-vdW-DF2 agree on its charge at mid-gap. From the vacuum, the 4 functionals' (+1/0) levels span 0.14 eV, or 5% of HSE06's gap. From the vacuum, the 4 functionals' (0/-1) levels span 0.18 eV, or 7% of HSE06's gap.", "states": [{"charge": 1, "method": "HSE06", "net_spin_μB": 0, "structure": "One N lies 0.15 Å beyond the sheet's outer plane of atoms, with 1 S at 1.54 Å and 2 Pt at 2.02 and 2.44 Å. Of the host's atoms, these have drawn apart: Pt–S from 2.38 to 3.19 Å. The sheet bends by 0.2 Å across the cell.", "Bader_charges_e": ["N -1.14"], "one_electron_levels_in_the_gap_eV": {"HSE06": ["1.66: empty, 53% on S, 31% on N, 17% on Pt", "2.09: empty, 54% on S, 39% on Pt, 7% on N", "2.61: empty, 61% on S, 39% on Pt", "2.64: empty, 61% on S, 39% on Pt"], "r²SCAN+rVV10 with spin–orbit coupling": ["0.23: empty", "0.61: empty", "1.88: empty", "1.95: empty"]}, "charge_correction_eV": 0.83, "nearest_atoms": ["N 0.00 0.00 1.50", "S 0.75 -1.32 1.75", "Pt -1.47 0.33 0.16", "Pt 2.07 0.26 0.23", "S -1.52 2.40 1.29", "S 0.34 1.27 -1.09", "S 2.08 2.34 1.36", "Pt 0.34 -2.92 0.21", "S -3.24 -0.74 1.34", "S -1.37 -1.77 -0.98", "Pt 0.31 3.33 0.08"], "next_states_found": [{"higher_by_eV": {"HSE06": 0.05}, "net_spin_μB": 2, "structure": "One S lies 0.77 Å outwards and 0.72 Å sideways from a site of S, with 1 N at 1.55 Å and 1 Pt at 2.36 Å. From it, that site's other neighbours are 2 Pt at 3.21 Å. One N lies 0.07 Å inwards and 0.58 Å sideways from a site of S, with 1 S at 1.55 Å and 2 Pt at 2.13 Å."}, {"higher_by_eV": {"HSE06": 0.19}, "net_spin_μB": 2, "structure": "One N lies 0.48 Å beyond the sheet's outer plane of atoms, with 1 S at 1.53 Å and 1 Pt at 2.02 Å. Of the host's atoms, these have drawn apart: Pt–S from 2.38 to 3.17 Å. The sheet bends by 0.2 Å across the cell."}]}, {"charge": 0, "method": "HSE06", "net_spin_μB": 1, "structure": "One N lies 0.45 Å beyond the sheet's outer plane of atoms, with 1 S at 1.57 Å and 1 Pt at 1.99 Å. Of the host's atoms, these have drawn apart: Pt–S from 2.38 to 3.09 Å. The sheet bends by 0.2 Å across the cell.", "largest_moments_μB": ["N 0.56", "S 0.14", "Pt 0.09", "S 0.06", "Pt 0.06"], "Bader_charges_e": ["N -1.04"], "one_electron_levels_in_the_gap_eV": {"HSE06": ["0.03: up, filled, 68% on S, 18% on Pt, 14% on N", "0.09: up, filled, 66% on S, 20% on Pt, 13% on N", "0.19: down, filled, 63% on S, 19% on Pt, 18% on N", "1.88: down, empty, 40% on S, 32% on N, 27% on Pt"], "r²SCAN+rVV10 with spin–orbit coupling": ["0.03: filled", "0.10: filled", "0.15: filled", "1.09: empty"]}, "nearest_atoms": ["N 0.00 0.00 1.84", "S 1.20 -1.00 1.68", "Pt -1.15 0.44 0.28", "S -1.15 2.54 1.36", "S -2.95 -0.63 1.37", "Pt 2.55 0.32 0.19", "S 0.69 1.31 -0.94", "Pt 0.79 -2.72 0.16", "S -0.98 -1.59 -0.94", "S 2.51 2.40 1.37"], "next_states_found": [{"higher_by_eV": {"HSE06": 0.07}, "net_spin_μB": 1, "structure": "One N lies 1.20 Å from the sheet's middle plane, with 1 S at 1.57 Å and 2 Pt at 2.08 and 2.16 Å. Of the host's atoms, these have drawn apart: Pt–S from 2.38 to 3.00 Å and Pt–S from 2.38 to 3.17 Å."}]}, {"charge": -1, "method": "HSE06", "net_spin_μB": 0, "structure": "One N lies 1.14 Å from the sheet's middle plane, with 1 S at 1.60 Å and 2 Pt at 2.07 Å. Of the host's atoms, these have drawn apart: Pt–S from 2.38 to 3.11 Å (×2).", "Bader_charges_e": ["N -1.18"], "one_electron_levels_in_the_gap_eV": {"HSE06": ["0.02: filled, 74% on S, 26% on Pt", "0.08: filled, 78% on S, 22% on Pt", "0.74: filled, 48% on S, 29% on N, 23% on Pt", "0.84: filled, 74% on S, 17% on Pt, 8% on N"], "r²SCAN+rVV10 with spin–orbit coupling": ["0.12 (×2): filled", "0.63 (×2): filled", "0.72 (×2): filled"]}, "charge_correction_eV": 0.81, "nearest_atoms": ["N 0.00 0.00 1.19", "S 1.21 0.70 1.95", "Pt 0.50 -1.65 0.04", "Pt -1.18 1.26 0.04", "S -1.22 -0.70 -1.26", "S -1.24 -2.73 1.21", "S -2.98 0.30 1.21", "Pt 2.51 1.45 0.20", "S 2.33 -0.57 -1.03", "S 0.67 2.30 -1.02", "S 2.31 -2.65 1.29", "S -1.14 3.32 1.29", "Pt -2.97 -1.71 -0.04"], "next_states_found": [{"higher_by_eV": {"HSE06": 0.08}, "net_spin_μB": 0, "structure": "One N lies 0.50 Å beyond the sheet's outer plane of atoms, with 1 S at 1.53 Å and 1 Pt at 2.00 Å. Of the host's atoms, these have drawn apart: Pt–S from 2.38 to 3.01 Å. The sheet bends by 0.2 Å across the cell."}]}], "lowest_neutral_shapes_of_the_search": [{"method": "r²SCAN+rVV10, roughly, in the small cell", "above_the_lowest_eV": 0.0, "net_spin_μB": 1, "structure": "One N lies 0.48 Å beyond the sheet's outer plane of atoms, with 1 S at 1.58 Å and 1 Pt at 1.99 Å. Of the host's atoms, these have drawn apart: Pt–S from 2.39 to 3.08 Å."}, {"method": "r²SCAN+rVV10, roughly, in the small cell", "above_the_lowest_eV": 0.08, "net_spin_μB": 1, "structure": "One N lies 1.21 Å from the sheet's middle plane, with 1 S at 1.57 Å and 2 Pt at 2.09 and 2.16 Å. Of the host's atoms, these have drawn apart: Pt–S from 2.39 to 3.04 Å and Pt–S from 2.39 to 3.17 Å."}, {"method": "r²SCAN+rVV10, roughly, in the small cell", "above_the_lowest_eV": 0.55, "net_spin_μB": 1, "structure": "One N lies 1.51 Å beyond the sheet's outer plane of atoms, in line with a site of S along the normal, with 1 S at 1.51 Å."}], "the_same_neutral_atoms_as_another_defect": {"lower_by_eV": {"HSE06": 0.05, "r²SCAN+rVV10": 0.08}, "method": "HSE06", "net_spin_μB": 1, "structure": "One S lies 0.77 Å outwards and 0.70 Å sideways from a site of S, with 1 N at 1.61 Å and 1 Pt at 2.37 Å. From it, that site's other neighbours are 2 Pt at 3.20 Å. One N lies 0.22 Å inwards and 0.55 Å sideways from a site of S, with 1 S at 1.61 Å and 2 Pt at 2.06 Å."}, "run_times": ["r²SCAN+rVV10 single point in our DFT code (36 atoms): 13 s on 4 vCPUs (AMD EPYC).", "r²SCAN+rVV10 rough relaxations of the search, up to eight in turn, in our DFT code, 18 runs (37 atoms): 58 to 1,118 s each on 4 vCPUs (AMD EPYC 9755).", "relaxations with a learned potential, and not DFT (37 atoms): 3 s on one shared H100.", "relaxations with the learned potential PET-MAD, and not DFT (37 atoms): 77 s on 16 vCPUs (AMD EPYC).", "r²SCAN+rVV10 single point in our DFT code, 5 runs (75 to 76 atoms): 23 to 94 s each on 16 vCPUs (AMD EPYC, Intel Xeon 6975P-C).", "r²SCAN+rVV10 relaxation in our DFT code, 13 runs (76 atoms): 77 to 469 s each on 16 vCPUs (AMD EPYC 9755, Intel Xeon 6975P-C).", "HSE06 single point in our DFT code (75 atoms): 15 s on one H200.", "HSE06 relaxation in our DFT code, 12 runs (76 atoms): 11 to 23 s each on one H100.", "r²SCAN+rVV10 search for a lower electronic state in our DFT code, 7 runs (76 atoms): 162 to 363 s each on 16 vCPUs (AMD EPYC 9755, Intel Xeon 6975P-C).", "HSE06 search for a lower electronic state in our DFT code, 7 runs (76 atoms): 25 to 40 s each on one H100.", "screened hybrid single point in our DFT code (75 atoms): 20 s on one H200.", "screened hybrid single point with a search for a lower electronic state in our DFT code, 3 runs (76 atoms): 28 to 59 s each on one H100.", "rev-vdW-DF2 single point in our DFT code (75 atoms): 38 s on 16 vCPUs (AMD EPYC).", "rev-vdW-DF2 relaxation with a search for a lower electronic state in our DFT code, 3 runs (76 atoms): 69 to 228 s each on 16 vCPUs (AMD EPYC 9755, Intel Xeon 6975P-C).", "r²SCAN+rVV10 spin–orbit single point in our DFT code (75 atoms): 12 s on one H200.", "r²SCAN+rVV10 spin–orbit single point with a search for a lower electronic state in our DFT code, 3 runs (76 atoms): 21 to 23 s each on one H100."]}